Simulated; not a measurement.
{"material": "amorphous Y₀.₈Ti₀.₂O₁.₆ on InAlAs₂", "family": "amorphous insulators on silicon, germanium and other cubic channels", "design": {"channel": "InAlAs2", "host": "Y", "guest": "Ti", "share": 0.2, "nitrogen": 0}, "what": "one periodic stack of amorphous Y₀.₈Ti₀.₂O₁.₆ and InAlAs₂(001), with two interfaces", "formula": "Al24In24Ti11Y44As40O100", "method": "A stack is periodic, with two abrupt interfaces on InAlAs₂(001), and has no native oxide, interlayer, hydrogen or fixed charge. Both of the channel's faces end in Al and In. The insulator has just enough extra anions to take the electrons of the faces' cut bonds. The channel is an unstrained, ordered cell of eight atoms, and not a random alloy. The insulator was melted and quenched between the faces by the learned potential PET-MAD, with every mass set to 25 u, under restraints that keep the channel whole, its back bonds free of anions, the anions apart and the film unpolarised. Then r²SCAN relaxed it for up to about eight steps at one k-point, with the channel's inner planes held, and lined up the two sides by the potentials at their atoms. The insulator's edges are medians over 6 cells of the glass alone, which PET-MAD quenched and r²SCAN relaxed. They are from PBE0 with 1/ε∞ of exact exchange, in one snapshot of PET-MAD's zero-point and 300 K vibrations. The channel's edges are HSE06's at r²SCAN's lattice, with the valence edge raised as spin–orbit coupling raises r²SCAN's. The code is our DFT code, but for the channel's lattice and spin–orbit shift and the glass's ε∞, which are VASP's.", "check_against_measurements": {"summary": "This method failed its check, against internal photoemission from one group on 12 channels and photoemission from seven groups on silicon. Between channels, a change in the insulator's conduction edge over the channel's valence edge was 0.68 eV off (root mean square), where 0.5 was allowed and predicting no change gives 0.70. A change of insulator was 0.69 eV off for electrons, against 0.64, and 0.87 for holes, against 0.92. Without silica, both were about twice as far off as predicting no change. Against internal photoemission, the conduction edges of insulators other than silica lay 0.5 eV too low on silicon, on average, and 0.5 eV too high on germanium. Barriers for holes were 0.7 eV too high on average, and Al₂O₃'s and HfO₂'s on silicon 0.9 to 2.3 eV too high. Nine of the alloy channels weren't compared, SiGe among them. The channel's gap, which the barrier for electrons subtracts, is unchecked, as are the density, the permittivity and the bonds.", "properties": {}}, "caveats": ["The potential feels no long-range field, and it sets where the ions near the interface end up, and so the interface's dipole. Melting eight pairs again in r²SCAN moved their mean barriers by up to 0.7 eV, and the standard errors leave that out.", "A stack has a gap if r²SCAN gives it over 0.3 eV at its one k-point. The others are averaged in, and the mean is unsound if they are the majority.", "By our own rule, a cell is partly crystallised if its cations' strongest Bragg peak is over half a perfect crystal's. Glassy ones have 0.15 to 0.4 of it, and some lie between.", "The hybrid's gaps of these glasses can miss those of real films by about 2 eV either way. Silica's is 9.9 eV against a measured 8.9 (Afanas'ev and Stesmans, 2000)."], "this_stack": {"electron_barrier_ev": 1.615, "hole_barrier_ev": 2.531, "r2scan_gap_at_one_k_point_ev": 1.85}, "mean_of_all_stacks": {"electron_barrier_ev": 1.624, "hole_barrier_ev": 2.523, "percent_with_a_gap": 100.0}, "partly_crystallised": false, "strongest_bragg_peak_of_the_cations": 0.218, "mean_atom_of_the_channel_faces": {"bonds_to_insulator_anions": 2.125, "bonds_to_insulator_cations": 0.062, "bonds_along_the_face": 0.0, "share_with_under_four_bonds": 0.0}, "largest_force_left_ev_angstrom": 0.416, "quench_ps": 13.8, "structure_from_learned_potential": {"lattice_angstrom": [[11.771, 0.0, 0.0], [0.0, 11.771, 0.0], [0.0, 0.0, 33.174]], "sites_fractional": [["Al", 0.042, 0.0421, 0.466], ["In", 0.2452, 0.2291, 0.4442], ["Al", 0.987, 0.507, 0.4488], ["In", 0.2242, 0.7292, 0.4365], ["Al", 0.5144, 0.0216, 0.4375], ["In", 0.7159, 0.2299, 0.4422], ["Al", 0.5123, 0.5715, 0.4764], ["In", 0.7563, 0.7404, 0.4334], ["As", 0.1121, 0.3738, 0.4054], ["As", 0.3871, 0.1312, 0.3951], ["As", 0.0985, 0.8797, 0.4009], ["As", 0.4011, 0.6254, 0.4065], ["As", 0.595, 0.3793, 0.4041], ["As", 0.8997, 0.1297, 0.4094], ["As", 0.6223, 0.8801, 0.3962], ["As", 0.892, 0.6122, 0.3925], ["Al", 0.0001, 0.2512, 0.3576], ["In", 0.2442, 0.9922, 0.3556], ["Al", 0.0026, 0.7525, 0.3534], ["In", 0.2552, 0.4995, 0.3591], ["Al", 0.5052, 0.2568, 0.3538], ["In", 0.7654, 0.0107, 0.3566], ["Al", 0.4988, 0.7501, 0.3556], ["In", 0.7393, 0.4862, 0.3554], ["As", 0.1142, 0.125, 0.3105], ["As", 0.3858, 0.375, 0.3105], ["As", 0.1142, 0.625, 0.3105], ["As", 0.3858, 0.875, 0.3105], ["As", 0.6142, 0.125, 0.3105], ["As", 0.8858, 0.375, 0.3105], ["As", 0.6142, 0.625, 0.3105], ["As", 0.8858, 0.875, 0.3105], ["Al", 0.0, 0.0, 0.2661], ["In", 0.25, 0.25, 0.2661], ["Al", 0.0, 0.5, 0.2661], ["In", 0.25, 0.75, 0.2661], ["Al", 0.5, 0.0, 0.2661], ["In", 0.75, 0.25, 0.2661], ["Al", 0.5, 0.5, 0.2661], ["In", 0.75, 0.75, 0.2661], ["As", 0.1142, 0.375, 0.2218], ["As", 0.3858, 0.125, 0.2218], ["As", 0.1142, 0.875, 0.2218], ["As", 0.3858, 0.625, 0.2218], ["As", 0.6142, 0.375, 0.2218], ["As", 0.8858, 0.125, 0.2218], ["As", 0.6142, 0.875, 0.2218], ["As", 0.8858, 0.625, 0.2218], ["Al", 0.0, 0.25, 0.1774], ["In", 0.25, 0.0, 0.1774], ["Al", 0.0, 0.75, 0.1774], ["In", 0.25, 0.5, 0.1774], ["Al", 0.5, 0.25, 0.1774], ["In", 0.75, 0.0, 0.1774], ["Al", 0.5, 0.75, 0.1774], ["In", 0.75, 0.5, 0.1774], ["As", 0.1142, 0.125, 0.1331], ["As", 0.3858, 0.375, 0.1331], ["As", 0.1142, 0.625, 0.1331], ["As", 0.3858, 0.875, 0.1331], ["As", 0.6142, 0.125, 0.1331], ["As", 0.8858, 0.375, 0.1331], ["As", 0.6142, 0.625, 0.1331], ["As", 0.8858, 0.875, 0.1331], ["Al", 0.9957, 0.0065, 0.0897], ["In", 0.2577, 0.2426, 0.0878], ["Al", 0.0072, 0.4973, 0.0903], ["In", 0.248, 0.752, 0.0863], ["Al", 0.4951, 0.0036, 0.0882], ["In", 0.7485, 0.2497, 0.0882], ["Al", 0.498, 0.5077, 0.0871], ["In", 0.7526, 0.7453, 0.0888], ["As", 0.1263, 0.3779, 0.0472], ["As", 0.3809, 0.1152, 0.0364], ["As", 0.1088, 0.8873, 0.0459], ["As", 0.3838, 0.6304, 0.0394], ["As", 0.6156, 0.3811, 0.0434], ["As", 0.8939, 0.1372, 0.0429], ["As", 0.6164, 0.8796, 0.0483], ["As", 0.8955, 0.6194, 0.0462], ["Al", 0.0197, 0.2635, 0.9976], ["In", 0.1937, 0.0307, 0.9924], ["Al", 0.9842, 0.7693, 0.0034], ["In", 0.273, 0.4723, 0.9975], ["Al", 0.4843, 0.2716, 0.9994], ["In", 0.7731, 0.9847, 0.0076], ["Al", 0.5051, 0.7684, 0.9992], ["In", 0.7931, 0.4626, 0.0037], ["Y", 0.9604, 0.1844, 0.7805], ["Y", 0.6605, 0.356, 0.5994], ["Ti", 0.254, 0.4875, 0.71], ["O", 0.7008, 0.9998, 0.9499], ["Y", 0.4397, 0.8249, 0.5973], ["Y", 0.5707, 0.2964, 0.8073], ["O", 0.1906, 0.7759, 0.4957], ["O", 0.2215, 0.0168, 0.5569], ["O", 0.4928, 0.3642, 0.5716], ["O", 0.6007, 0.1731, 0.6079], ["O", 0.8758, 0.6377, 0.5586], ["Y", 0.4405, 0.5507, 0.8543], ["Y", 0.3933, 0.458, 0.6214], ["O", 0.0129, 0.3758, 0.7962], ["Ti", 0.4342, 0.8401, 0.7757], ["Y", 0.9055, 0.9031, 0.6953], ["O", 0.2787, 0.299, 0.5034], ["O", 0.1922, 0.6189, 0.6622], ["O", 0.0031, 0.0026, 0.8125], ["O", 0.9368, 0.3741, 0.977], ["Y", 0.8934, 0.2928, 0.5202], ["O", 0.3811, 0.2434, 0.8052], ["O", 0.0655, 0.7068, 0.9646], ["Ti", 0.8047, 0.6438, 0.6903], ["O", 0.2323, 0.0089, 0.8477], ["Ti", 0.6632, 0.6173, 0.9318], ["O", 0.8055, 0.9583, 0.7485], ["O", 0.2542, 0.8081, 0.6043], ["O", 0.1861, 0.4348, 0.9423], ["O", 0.7622, 0.2892, 0.6572], ["O", 0.5548, 0.4057, 0.6488], ["O", 0.4412, 0.8684, 0.9682], ["O", 0.3052, 0.2371, 0.598], ["Y", 0.6593, 0.1, 0.535], ["O", 0.6591, 0.6315, 0.7122], ["Ti", 0.3684, 0.2165, 0.7465], ["Y", 0.9724, 0.4858, 0.5939], ["Y", 0.5651, 0.3248, 0.9094], ["O", 0.1835, 0.7591, 0.8836], ["Y", 0.6538, 0.9771, 0.6351], ["O", 0.596, 0.6747, 0.9755], ["O", 0.836, 0.1292, 0.5638], ["O", 0.5301, 0.8524, 0.6536], ["Y", 0.2084, 0.2182, 0.6542], ["O", 0.0783, 0.1418, 0.6083], ["Y", 0.0115, 0.7388, 0.5154], ["Y", 0.9679, 0.5431, 0.7652], ["Y", 0.0143, 0.5247, 0.942], ["O", 0.2673, 0.5263, 0.8278], ["Y", 0.9145, 0.7475, 0.6114], ["O", 0.3867, 0.508, 0.4942], ["O", 0.7439, 0.9515, 0.8621], ["O", 0.1979, 0.9106, 0.9451], ["Y", 0.5966, 0.8322, 0.8518], ["O", 0.3325, 0.8142, 0.7083], ["O", 0.9319, 0.2397, 0.7163], ["O", 0.5053, 0.7178, 0.7984], ["O", 0.076, 0.6561, 0.5858], ["O", 0.7118, 0.7311, 0.8974], ["Y", 0.4843, 0.7027, 0.6887], ["O", 0.724, 0.3217, 0.8735], ["Ti", 0.2194, 0.6563, 0.6105], ["Ti", 0.0818, 0.8201, 0.919], ["O", 0.7469, 0.7513, 0.8129], ["Y", 0.907, 0.857, 0.7898], ["O", 0.8785, 0.8553, 0.9832], ["Y", 0.4794, 0.3371, 0.5091], ["Y", 0.5208, 0.0374, 0.9489], ["O", 0.5935, 0.0642, 0.6914], ["O", 0.2188, 0.0332, 0.6662], ["O", 0.6072, 0.9252, 0.5713], ["O", 0.4225, 0.0239, 0.6163], ["Ti", 0.8828, 0.3543, 0.6858], ["O", 0.9894, 0.9214, 0.491], ["O", 0.818, 0.408, 0.567], ["O", 0.9477, 0.7497, 0.9009], ["Y", 0.1794, 0.99, 0.7822], ["O", 0.2682, 0.3491, 0.7436], ["Y", 0.8838, 0.38, 0.8484], ["O", 0.2615, 0.5296, 0.5787], ["O", 0.9837, 0.3481, 0.6435], ["O", 0.5758, 0.2153, 0.9633], ["O", 0.0015, 0.9583, 0.9075], ["Y", 0.8246, 0.887, 0.9173], ["Y", 0.5805, 0.8506, 0.5081], ["Y", 0.572, 0.2475, 0.6824], ["O", 0.3656, 0.1724, 0.9195], ["O", 0.964, 0.8933, 0.5699], ["O", 0.7094, 0.261, 0.5074], ["O", 0.2534, 0.4006, 0.6634], ["O", 0.7961, 0.5489, 0.948], ["O", 0.3868, 0.5485, 0.7103], ["Y", 0.0767, 0.0903, 0.8688], ["O", 0.531, 0.8688, 0.7346], ["Y", 0.3905, 0.1014, 0.855], ["Ti", 0.9054, 0.995, 0.5328], ["O", 0.3844, 0.2013, 0.6873], ["Y", 0.2931, 0.9212, 0.5084], ["Y", 0.3475, 0.8396, 0.9098], ["O", 0.4264, 0.8017, 0.5341], ["Y", 0.9013, 0.1699, 0.6236], ["O", 0.8159, 0.5205, 0.8084], ["O", 0.8769, 0.5818, 0.644], ["O", 0.1391, 0.1746, 0.787], ["Y", 0.6356, 0.0222, 0.7546], ["Y", 0.1576, 0.7579, 0.7069], ["O", 0.9241, 0.1962, 0.8488], ["Ti", 0.4418, 0.1573, 0.5903], ["O", 0.5036, 0.953, 0.8068], ["O", 0.5572, 0.1869, 0.8626], ["O", 0.8944, 0.708, 0.7295], ["O", 0.2757, 0.8191, 0.7894], ["O", 0.5769, 0.5138, 0.9059], ["O", 0.3915, 0.3839, 0.8861], ["O", 0.062, 0.3643, 0.5473], ["O", 0.4155, 0.6479, 0.6266], ["O", 0.0536, 0.8862, 0.7425], ["O", 0.1891, 0.2616, 0.8746], ["Y", 0.8603, 0.6523, 0.8564], ["Y", 0.3953, 0.9882, 0.6862], ["O", 0.1071, 0.1718, 0.9709], ["O", 0.4552, 0.7205, 0.8797], ["Y", 0.167, 0.1885, 0.5465], ["O", 0.9637, 0.5079, 0.8824], ["O", 0.7685, 0.9564, 0.5144], ["O", 0.3422, 0.0614, 0.75], ["O", 0.9934, 0.131, 0.5085], ["O", 0.6138, 0.0949, 0.4656], ["O", 0.1474, 0.5837, 0.7427], ["O", 0.8561, 0.7008, 0.4822], ["O", 0.9986, 0.6916, 0.8108], ["O", 0.7159, 0.1688, 0.794], ["O", 0.5273, 0.2423, 0.7461], ["O", 0.8369, 0.0201, 0.6502], ["O", 0.7902, 0.7848, 0.6613], ["O", 0.6046, 0.4729, 0.4993], ["O", 0.0858, 0.5753, 0.4804], ["O", 0.1869, 0.0762, 0.4717], ["Y", 0.7434, 0.1338, 0.8567], ["Ti", 0.2854, 0.3102, 0.9156], ["Y", 0.6626, 0.6108, 0.7799], ["O", 0.5608, 0.4793, 0.8105], ["Y", 0.7701, 0.5569, 0.5123], ["Y", 0.2144, 0.4779, 0.5177], ["O", 0.4698, 0.1446, 0.5375], ["O", 0.4473, 0.9365, 0.4719], ["O", 0.3865, 0.3541, 0.9729], ["O", 0.8838, 0.439, 0.4781], ["Y", 0.205, 0.345, 0.8105], ["O", 0.8544, 0.4832, 0.7164], ["Y", 0.1832, 0.6852, 0.821], ["O", 0.6157, 0.6838, 0.4802], ["O", 0.4755, 0.9629, 0.8912], ["O", 0.0411, 0.8306, 0.6552], ["Y", 0.14, 0.9553, 0.6135]]}, "structure_after_r2scan": {"lattice_angstrom": [[11.771, 0.0, 0.0], [0.0, 11.771, 0.0], [0.0, 0.0, 33.174]], "sites_fractional": [["Al", 0.0334, 0.0409, 0.462], ["In", 0.2365, 0.2242, 0.4419], ["Al", 0.9837, 0.5021, 0.4451], ["In", 0.2063, 0.714, 0.4367], ["Al", 0.5106, 0.0278, 0.4361], ["In", 0.7145, 0.2423, 0.4393], ["Al", 0.4949, 0.5721, 0.474], ["In", 0.7523, 0.7472, 0.4346], ["As", 0.1085, 0.3715, 0.403], ["As", 0.3807, 0.1309, 0.3932], ["As", 0.0957, 0.8761, 0.3996], ["As", 0.3924, 0.6305, 0.4057], ["As", 0.591, 0.3864, 0.4017], ["As", 0.8946, 0.1342, 0.4074], ["As", 0.6188, 0.8832, 0.3963], ["As", 0.8847, 0.6174, 0.3932], ["Al", 0.9976, 0.25, 0.3561], ["In", 0.2413, 0.9882, 0.3551], ["Al", 0.0, 0.751, 0.3529], ["In", 0.255, 0.4999, 0.3586], ["Al", 0.504, 0.2562, 0.3536], ["In", 0.7642, 0.0102, 0.3563], ["Al", 0.4973, 0.7507, 0.3555], ["In", 0.7387, 0.4878, 0.3547], ["As", 0.1142, 0.125, 0.3105], ["As", 0.3858, 0.375, 0.3105], ["As", 0.1142, 0.625, 0.3105], ["As", 0.3858, 0.875, 0.3105], ["As", 0.6142, 0.125, 0.3105], ["As", 0.8858, 0.375, 0.3105], ["As", 0.6142, 0.625, 0.3105], ["As", 0.8858, 0.875, 0.3105], ["Al", 0.0, 0.0, 0.2661], ["In", 0.25, 0.25, 0.2661], ["Al", 0.0, 0.5, 0.2661], ["In", 0.25, 0.75, 0.2661], ["Al", 0.5, 0.0, 0.2661], ["In", 0.75, 0.25, 0.2661], ["Al", 0.5, 0.5, 0.2661], ["In", 0.75, 0.75, 0.2661], ["As", 0.1142, 0.375, 0.2218], ["As", 0.3858, 0.125, 0.2218], ["As", 0.1142, 0.875, 0.2218], ["As", 0.3858, 0.625, 0.2218], ["As", 0.6142, 0.375, 0.2218], ["As", 0.8858, 0.125, 0.2218], ["As", 0.6142, 0.875, 0.2218], ["As", 0.8858, 0.625, 0.2218], ["Al", 0.0, 0.25, 0.1774], ["In", 0.25, 0.0, 0.1774], ["Al", 0.0, 0.75, 0.1774], ["In", 0.25, 0.5, 0.1774], ["Al", 0.5, 0.25, 0.1774], ["In", 0.75, 0.0, 0.1774], ["Al", 0.5, 0.75, 0.1774], ["In", 0.75, 0.5, 0.1774], ["As", 0.1142, 0.125, 0.1331], ["As", 0.3858, 0.375, 0.1331], ["As", 0.1142, 0.625, 0.1331], ["As", 0.3858, 0.875, 0.1331], ["As", 0.6142, 0.125, 0.1331], ["As", 0.8858, 0.375, 0.1331], ["As", 0.6142, 0.625, 0.1331], ["As", 0.8858, 0.875, 0.1331], ["Al", 0.9975, 0.005, 0.0892], ["In", 0.2576, 0.2422, 0.0881], ["Al", 0.007, 0.4969, 0.0901], ["In", 0.2491, 0.7509, 0.0867], ["Al", 0.4965, 0.002, 0.0882], ["In", 0.7491, 0.2487, 0.088], ["Al", 0.4997, 0.5047, 0.0868], ["In", 0.7551, 0.7428, 0.0899], ["As", 0.1251, 0.3756, 0.047], ["As", 0.3799, 0.1136, 0.0368], ["As", 0.1113, 0.8857, 0.0453], ["As", 0.3827, 0.6259, 0.0394], ["As", 0.6146, 0.3769, 0.042], ["As", 0.8956, 0.1363, 0.0422], ["As", 0.6202, 0.8765, 0.0494], ["As", 0.8937, 0.6172, 0.0456], ["Al", 0.0206, 0.2627, 0.9965], ["In", 0.1961, 0.0314, 0.9921], ["Al", 0.9859, 0.7663, 0.0042], ["In", 0.2707, 0.4672, 0.9967], ["Al", 0.4807, 0.267, 0.9984], ["In", 0.7758, 0.9806, 0.0078], ["Al", 0.5111, 0.7604, 0.0022], ["In", 0.7919, 0.4597, 0.0027], ["Y", 0.9763, 0.184, 0.7777], ["Y", 0.6437, 0.3638, 0.6013], ["Ti", 0.2414, 0.4715, 0.713], ["O", 0.6998, 0.9891, 0.9504], ["Y", 0.4263, 0.7943, 0.5919], ["Y", 0.5447, 0.2822, 0.8048], ["O", 0.1809, 0.7838, 0.4938], ["O", 0.2089, 0.0119, 0.5546], ["O", 0.4724, 0.3556, 0.5698], ["O", 0.6142, 0.1816, 0.594], ["O", 0.8107, 0.5823, 0.5658], ["Y", 0.4412, 0.547, 0.8539], ["Y", 0.3606, 0.4754, 0.6278], ["O", 0.019, 0.3683, 0.7964], ["Ti", 0.4304, 0.8309, 0.7804], ["Y", 0.8768, 0.9018, 0.6872], ["O", 0.264, 0.2964, 0.5005], ["O", 0.1643, 0.6119, 0.6462], ["O", 0.9997, 0.0017, 0.8057], ["O", 0.9365, 0.3728, 0.9757], ["Y", 0.8869, 0.2831, 0.5189], ["O", 0.359, 0.227, 0.8093], ["O", 0.068, 0.7042, 0.9654], ["Ti", 0.7904, 0.6316, 0.6906], ["O", 0.2167, 0.0073, 0.8422], ["Ti", 0.6594, 0.6094, 0.9308], ["O", 0.7841, 0.94, 0.7436], ["O", 0.2351, 0.7999, 0.5952], ["O", 0.1817, 0.4333, 0.9415], ["O", 0.7345, 0.2913, 0.6596], ["O", 0.5094, 0.379, 0.6461], ["O", 0.446, 0.8617, 0.9717], ["O", 0.2765, 0.2439, 0.5942], ["Y", 0.6407, 0.1058, 0.5295], ["O", 0.6439, 0.6207, 0.7122], ["Ti", 0.3231, 0.1902, 0.7507], ["Y", 0.9513, 0.4631, 0.5965], ["Y", 0.5585, 0.3157, 0.9079], ["O", 0.1883, 0.7519, 0.8866], ["Y", 0.6128, 0.9979, 0.6288], ["O", 0.5963, 0.6677, 0.9751], ["O", 0.8226, 0.1098, 0.555], ["O", 0.4896, 0.8667, 0.6484], ["Y", 0.1765, 0.2108, 0.6491], ["O", 0.0474, 0.1341, 0.6022], ["Y", 0.0062, 0.7481, 0.5099], ["Y", 0.9611, 0.5339, 0.7639], ["Y", 0.0101, 0.5242, 0.9406], ["O", 0.2636, 0.5302, 0.8283], ["Y", 0.8735, 0.7279, 0.6053], ["O", 0.3686, 0.5034, 0.4891], ["O", 0.7388, 0.946, 0.8638], ["O", 0.1989, 0.9099, 0.9448], ["Y", 0.5968, 0.8233, 0.8535], ["O", 0.2995, 0.8038, 0.695], ["O", 0.9023, 0.2229, 0.72], ["O", 0.5039, 0.7071, 0.8024], ["O", 0.0323, 0.6454, 0.5714], ["O", 0.7138, 0.7221, 0.8968], ["Y", 0.4694, 0.7073, 0.6864], ["O", 0.722, 0.3081, 0.8746], ["Ti", 0.1733, 0.6573, 0.5963], ["Ti", 0.083, 0.8152, 0.9208], ["O", 0.744, 0.7432, 0.8123], ["Y", 0.8983, 0.8477, 0.7825], ["O", 0.8813, 0.8516, 0.9827], ["Y", 0.4618, 0.3368, 0.505], ["Y", 0.5225, 0.0282, 0.9497], ["O", 0.5747, 0.059, 0.6919], ["O", 0.1969, 0.0242, 0.6568], ["O", 0.5778, 0.9196, 0.5681], ["O", 0.4365, 0.0926, 0.6268], ["Ti", 0.8599, 0.3376, 0.6884], ["O", 0.9698, 0.9204, 0.4834], ["O", 0.825, 0.3386, 0.5791], ["O", 0.9522, 0.74, 0.9005], ["Y", 0.1711, 0.9706, 0.7773], ["O", 0.27, 0.3631, 0.7514], ["Y", 0.8776, 0.3709, 0.8482], ["O", 0.2539, 0.5411, 0.573], ["O", 0.9679, 0.3276, 0.6479], ["O", 0.5695, 0.2083, 0.9619], ["O", 0.9985, 0.95, 0.9066], ["Y", 0.8238, 0.878, 0.9176], ["Y", 0.5715, 0.8422, 0.506], ["Y", 0.5196, 0.2328, 0.6836], ["O", 0.3535, 0.1658, 0.9195], ["O", 0.9335, 0.8726, 0.561], ["O", 0.7061, 0.27, 0.5041], ["O", 0.2205, 0.3909, 0.6669], ["O", 0.7933, 0.5435, 0.9462], ["O", 0.3654, 0.5472, 0.6974], ["Y", 0.0654, 0.0799, 0.8674], ["O", 0.5046, 0.8514, 0.734], ["Y", 0.3782, 0.0887, 0.8574], ["Ti", 0.8796, 0.9842, 0.5258], ["O", 0.3308, 0.1907, 0.6942], ["Y", 0.2899, 0.9233, 0.5063], ["Y", 0.3524, 0.8209, 0.9165], ["O", 0.4136, 0.7847, 0.5277], ["Y", 0.8654, 0.173, 0.6158], ["O", 0.8136, 0.5122, 0.8086], ["O", 0.8712, 0.572, 0.6455], ["O", 0.159, 0.1651, 0.7686], ["Y", 0.6178, 0.0148, 0.7526], ["Y", 0.1312, 0.7429, 0.6955], ["O", 0.9175, 0.1869, 0.8438], ["Ti", 0.4307, 0.1987, 0.586], ["O", 0.5035, 0.9428, 0.8087], ["O", 0.5456, 0.1778, 0.8624], ["O", 0.8765, 0.6943, 0.7305], ["O", 0.2729, 0.8069, 0.7895], ["O", 0.5749, 0.5037, 0.9045], ["O", 0.3786, 0.3757, 0.8832], ["O", 0.0532, 0.3639, 0.5452], ["O", 0.4501, 0.638, 0.6241], ["O", 0.0384, 0.8741, 0.735], ["O", 0.1743, 0.2544, 0.8752], ["Y", 0.8604, 0.6473, 0.8551], ["Y", 0.3654, 0.9819, 0.6833], ["O", 0.1104, 0.1728, 0.9698], ["O", 0.4619, 0.7093, 0.8837], ["Y", 0.1534, 0.1834, 0.5435], ["O", 0.9622, 0.5007, 0.8805], ["O", 0.7403, 0.9528, 0.5062], ["O", 0.3369, 0.0307, 0.7509], ["O", 0.9843, 0.1261, 0.5043], ["O", 0.5986, 0.1208, 0.461], ["O", 0.1285, 0.5736, 0.7333], ["O", 0.8393, 0.7058, 0.487], ["O", 0.9959, 0.6866, 0.8084], ["O", 0.6854, 0.1559, 0.7923], ["O", 0.4905, 0.2251, 0.7468], ["O", 0.804, 0.0168, 0.6432], ["O", 0.7703, 0.7669, 0.6598], ["O", 0.5829, 0.4753, 0.5006], ["O", 0.087, 0.5822, 0.4721], ["O", 0.179, 0.0714, 0.4692], ["Y", 0.7321, 0.1267, 0.8532], ["Ti", 0.2755, 0.3027, 0.9156], ["Y", 0.6589, 0.6006, 0.7795], ["O", 0.554, 0.4679, 0.8092], ["Y", 0.7513, 0.5515, 0.5062], ["Y", 0.1984, 0.4722, 0.5146], ["O", 0.4486, 0.1512, 0.5349], ["O", 0.4505, 0.9486, 0.4739], ["O", 0.3831, 0.3493, 0.9713], ["O", 0.885, 0.4393, 0.4778], ["Y", 0.211, 0.3531, 0.8164], ["O", 0.8407, 0.4708, 0.7177], ["Y", 0.176, 0.6864, 0.825], ["O", 0.6067, 0.6773, 0.4748], ["O", 0.4654, 0.9501, 0.8934], ["O", 0.0094, 0.82, 0.6459], ["Y", 0.1111, 0.9487, 0.6067]]}, "definitions": "The barrier for holes is the channel's valence edge less the insulator's, and that for electrons is the insulator's conduction edge less the channel's. By our own rule, the glass's valence edge passes over one filled level for every 20 anions, which in oxides usually puts it 0.2 to 0.7 eV under the highest, and with nitrogen can put it further. Its conduction edge passes over up to as many empty levels that are spread over fewer than ten atoms.", "run_times": ["r²SCAN and HSE06 on the channel's crystal in our DFT code (8 atoms): 322 s on 16 vCPUs (Intel Xeon).", "melt, quench and vibrations of the glass with PET-MAD, 6 runs (104 atoms): 2,164 to 2,673 s each on 4 vCPUs (AMD EPYC).", "r²SCAN relaxation of the glass in our DFT code, 6 runs (104 atoms): 203 to 1,506 s each on 16 vCPUs (AMD EPYC, Intel Xeon).", "levels of the glass in our DFT code, once with HSE06 and twice with dielectric-dependent PBE0, 6 runs (104 atoms): 273 to 730 s each on 16 vCPUs (AMD EPYC, Intel Xeon).", "melt and quench of the insulator on the channel with PET-MAD, 10 runs (243 atoms): 545 to 1,285 s each on 16 vCPUs (AMD EPYC, Intel Xeon).", "r²SCAN relaxation of the stack in our DFT code, 10 runs (243 atoms): 254 to 771 s each on 16 vCPUs (AMD EPYC, Intel Xeon)."]}